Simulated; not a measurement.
{"formula": "SrCu6Sb2", "space_group": "P4/mmm", "property": "orbital make-up of the electronic states", "method": {"name": "r²SCAN, with Löwdin's projections of the states", "program": "our DFT code", "known_error": "In our tests on 61 crystals, our DFT code and VASP agreed within 0.05 eV on a centre and 1 point on a share nine times in ten, but another choice of orbitals often changes a share by 10 to 60% of itself, and typically moves a centre by 0.1 eV, or by 0.3 for an early metal's d and 0.7 for a metal's p."}, "notes": ["Our DFT code projects the states on free atoms' orbitals, made orthogonal by Löwdin's method, and our own script averages over energy, so counts and shares are approximate.", "A shell's centre is the mean energy of the middle 80% of its filled states, over all its element's atoms, and its marks are the means around their 10% and 90% points. Its count includes its share of the bonds, so a formally empty shell has one too.", "Energies are from the Fermi level, and states are counted down to −12 eV, or −17 for Sb 5s and Sb 5p. A shell may have gaps between its marks, so its centre is a mean and needn't be a level. Weight in a distant band can pull a mark far out, and the centre too.", "Densities of states are of both spins, and are converged to about 5%, except beside narrow peaks and in dips. Those at the Fermi level are averaged over about 0.1 eV, so beside a steep edge they take in its tail.", "The rest of the states lies in shells that aren't named, such as most elements' outer s, or in no orbital, as between the atoms. Most metals' empty p shells aren't projected on, so their neighbours' counts and shares take in part of that weight.", "The empty d shell of Sr is projected on for the shares, and not for the counts.", "The d shell of Sr is wide enough to take in part of the neighbours' states, so its weight at the Fermi level can be too high.", "These states are calculated without spin–orbit coupling, which would split Sb 5p."], "structure": {"cell": {"a": 4.274, "c": 8.957}, "sites": [["Sr", "1a", 0, 0, 0], ["Cu", "1b", 0, 0, 0.5], ["Cu", "1d", 0.5, 0.5, 0.5], ["Cu", "4i", 0, 0.5, 0.3552], ["Sb", "2h", 0.5, 0.5, 0.1906]], "relaxed_in": "r²SCAN", "starting_structure": "a calculated one from the Alexandria database"}, "values": {"filled_shells": {"Cu 3d": {"electrons_per_atom": 9.8, "centre_eV": -3.0, "lower_mark_eV": -4.3, "upper_mark_eV": -1.8}, "Sb 5s": {"electrons_per_atom": 1.7, "centre_eV": -9.65, "lower_mark_eV": -10.9, "upper_mark_eV": -4.0}, "Sb 5p": {"electrons_per_atom": 4.2, "centre_eV": -3.12, "lower_mark_eV": -5.6, "upper_mark_eV": -0.7}}, "states_at_the_fermi_level_per_eV_per_atom": 0.32, "mean_states_per_eV_per_atom_in_ranges_from_the_fermi_level": {"−1.5 to 0 eV": 0.46, "−0.3 to 0 eV": 0.31, "0 to 0.3 eV": 0.29, "0 to 1.5 eV": 0.26}, "shares_at_the_fermi_level_percent": {"Sb 5p": 36, "Cu 3d": 24, "Sr 4d": 9, "Sb 5s": 2, "the rest": 30}, "states_at_the_fermi_level_per_eV_per_atom_of_its_element": {"Sr 4d": 0.26, "Cu 3d": 0.11, "Sb 5s": 0.025, "Sb 5p": 0.52}}, "ground_state": {"method": "r²SCAN", "program": "our DFT code", "energy_above_hull_meV_per_atom": 75, "magnetic_order": "none"}, "notes_on_the_results": {"notes": ["Within 1.5 eV of the Fermi level the density of states, per eV and atom and averaged over about 0.1 eV, is highest (0.84) at the lower end of that range. Within 1.5 eV of the Fermi level it is lowest (0.21) at +1.35 eV."]}, "run_times": {"this_property": ["Our DFT code, r²SCAN single point with density of states, 2 runs (9 atoms, 256 k-points, 1,800-point k-mesh for the density of states): 10 to 24 s each on 16 vCPUs.", "Of these, the runs added for the analysis of the shells (methods run: r²SCAN) used 6.4 vCPU-minutes.", "Of these, the runs added for the analysis of the Fermi level (methods run: r²SCAN) used 2.7 vCPU-minutes.", "A calculation may also rest on runs that weren't added for it."]}}